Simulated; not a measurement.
{"formula": "InGaP2", "space_group": "R3m", "property": "point defect", "of": {"defect": "P on Ga's site"}, "method": {"name": "HSE06 supercell at one k-point, with the atoms held where r²SCAN left them after a search in PBEsol, and corrected for its size", "program": "VASP 6.6.1, with our DFT code for the band gap and the permittivities, and pydefect 0.10.1 for the correction", "known_error": "This sort of defect wasn't checked systematically, but donors' levels deeper than 0.1 eV were 0.3 eV from measured ones on average, and anion vacancies' 0.5 eV."}, "notes": ["Charges from +2 to −4 were calculated, in a supercell of 48 atoms whose images lie 10.6 Å apart. There, at one mean-value k-point, away from Γ, VASP relaxed 27 defect structures with PBEsol, and then, with r²SCAN, the best at each charge that the defect held. A relaxation stops, often at its first step in the second functional, once it is predicted to gain under 4 meV more in the first or 8 meV in the second, and that gain is counted. One that runs out of steps may have up to 50 meV left. The size correction (after Kumagai and Oba) uses a static permittivity of 12.2 to 12.4 by axis.", "Only the nearest neighbours are listed, so longer bonds may be left out."], "caution": "Some of these results are doubtful; see the notes after them.", "structure": {"cell": {"a": 4.014, "c": 19.761}, "sites": [["In", "3a", 0, 0, 0], ["Ga", "3a", 0, 0, 0.4997], ["P", "3a", 0, 0, 0.1293], ["P", "3a", 0, 0, 0.6187]], "relaxed_in": "r²SCAN", "starting_structure": "a calculated one from the Materials Project"}, "values": {"host_band_gap_eV": 1.49, "stable_charges": [2, 1, 0], "transition_levels": [{"charges": "+2/+1", "above_valence_band_eV": 0.67, "below_conduction_band_eV": 0.82}, {"charges": "+1/0", "above_valence_band_eV": 0.87, "below_conduction_band_eV": 0.61}]}, "ground_state": {"method": "r²SCAN", "program": "our DFT code", "energy_above_hull_meV_per_atom": 42, "magnetic_order": "none"}, "notes_on_the_results": {"notes": ["VASP then ran HSE06 on four of the defect's structures and on the perfect cell, with the atoms held. Those are the states that were stable in r²SCAN or might become so, and the hybrid hasn't tested any other charge. The valence-band top is the perfect cell's highest level, moved by r²SCAN's step from its k-point to the true top, and the gap of 1.5 eV is HSE06's by our DFT code.", "As the Fermi level rises through the gap, the defect's charge goes from +2 to +1, then 0. (+2/+1) lies 0.67 eV above the valence-band top and 0.82 eV below the conduction-band bottom. (+1/0) lies 0.87 eV above the valence-band top and 0.61 eV below the conduction-band bottom. No negative state was found to be stable in the gap (though the crossing (0/−1) lies only 0.32 eV inside the conduction band).", "Counting from the valence-band top, the study from r²SCAN's energies, in the same gap, has (+2/+1) at 0.54 eV; (+1/0) at 0.85 eV.", "At a charge of +2, it has 4 P at 2.19 to 2.31 Å, where Ga had 4 P at 2.35 to 2.43 Å. At a charge of +1, with one unpaired electron and 60% of the atoms' spin on two P, it has 4 P at 2.22 to 2.63 Å, where Ga had 4 P at 2.35 to 2.43 Å. At a charge of 0, it has 3 P at 2.26 to 2.35 Å, where Ga had 4 P at 2.35 to 2.43 Å (of which 1 P is now 2.82 Å away).", "The charge +1 is stable by only 0.10 eV, which is within this method's error, so it may not be stable at all.", "The remaining notes are on the crystal's structure and ground state.", "Another structure of this formula, one from Alexandria in space group I-42d, lies 30 meV per atom below the crystal.", "At its size, the gap in r²SCAN is typically 20 to 40% too narrow, by our tests, and can be under half the real one."]}, "run_times": {"this_property": ["Our DFT code, r²SCAN single point (4 atoms, 108 k-points): 6 s on 4 vCPUs (AMD EPYC).", "Our DFT code, HSE06 single point with band energies (4 atoms, 196 k-points, bands at 1 k-point): 26 s on 16 vCPUs (AMD EPYC).", "Our DFT code, r²SCAN single point with band energies (4 atoms, 196 k-points, bands at 4 k-points): 5 s on 4 vCPUs (AMD EPYC).", "Our DFT code, r²SCAN DFPT Γ-point phonons, permittivity and Born charges with their ground state (4 atoms, 256 k-points, 864-point k-mesh for the density and further k-points of its own for the field's response): 25 s on 16 vCPUs (AMD EPYC).", "pydefect, finite-size charge corrections, 31 runs: 2 to 3 s each on 4 vCPUs, summing to 77 s.", "Its runs, timed or not, include those on the perfect crystal, and the semilocal search for the defect's structures."]}}